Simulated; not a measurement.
{"material": "amorphous Si₅₁C₂₁N₁₅H₁₃ at 2.253 g/cm³", "family": "covalent amorphous films", "design": {"base": "Si", "second": "C", "second_percent": 21, "third": "N", "third_percent": 15, "fourth": "H", "fourth_percent": 13, "packing": 89}, "nominal_atomic_percent": {"C": 21.0, "H": 13.0, "N": 15.0, "Si": 51.0}, "method": "One cell of this glass, which learned potentials quenched from the melt and DFT then relaxed. One cell's values scatter about the glass's. Springs hindered gas molecules from forming while it was hot, and where there is Si they also hinder any O from bonding to C or H. The density is an input. So fast a quench leaves far more dangling bonds than a real film has, and the composition may really crystallise or unmix. VASP then calculated the cells in r²SCAN+rVV10 at one k-point, without spin. A cell counts as relaxed if no force is over 0.15 eV/Å. A learned potential proposes how the ions follow a strain or a field, and directions in which it slides are pinned. That can leave one cell's modulus a fifth too high. The moduli are Voigt's averages, an upper bound. Neighbours are counted within 0.4 Å of the sum of their covalent radii but not across four-membered rings, and their means are over the atoms other than hydrogen. The mean bond length averages each kind of bond's median, and leaves out bonds to hydrogen. The formation energy is from the elements' crystals and molecules, whose runs had their own cutoff and k-meshes, with no correction. The electrons' responses are plain r²SCAN's. The spectrum is of independent electrons on a finer mesh, with the empty bands raised by HSE06's shift. The index is at 633 nm, from ε∞ in a finite field, with that spectrum's dispersion. A defect's absorption can pull a cell's index below √ε∞.", "check_against_measurements": {"summary": "Against measurements on deposited films, at their measured densities, this method's mean error, and its root-mean-square error in a change, were: Young's modulus 15% high and 31% (9 cases, and 4 with no value); index 31% high and 76% (10 cases, and 7 with no value); dielectric constant κ 4% low and 23% (13 cases, and 1 with no value). Over amorphous materials of all sorts, they were 1% high and 2% for 50 bond lengths, and 1% high and 13% for 53 coordination numbers. The index did no better than predicting no change. No formation energy or thermal conductivity was compared.", "properties": {"Young's modulus": {"bar": "missed, with an error in a change of 31%, against a bar of 22% and 143% for predicting no change", "least_change_taken_as_resolved": "37%"}, "dielectric constant κ": {"bar": "missed, with an error in a change of 23%, against a bar of 15% and 40% for predicting no change", "least_change_taken_as_resolved": "27%"}, "mean bond length": {"bar": "missed, with an error in a change of 2.7% among films, against a bar of 2% and 22% for predicting no change", "least_change_taken_as_resolved": "4%"}, "mean coordination number": {"bar": "missed, with an error in a change of 13% (15% among films), against a bar of 10% and 69% for predicting no change", "least_change_taken_as_resolved": "17%"}}, "failed": {"refractive index": "an error in a change of 76%, against a bar of 3.5% and 18% for predicting no change"}}, "atoms_in_the_cell": {"C": 23, "H": 14, "N": 16, "Si": 55}, "density_g_per_cm3": 2.253, "youngs_modulus_gpa": 135.378, "mean_coordination": 3.766, "mean_bond_length_angstrom": 1.945, "formation_energy_ev_per_atom": -0.142, "pressure_gpa": -2.108, "bulk_modulus_gpa": 75.985, "shear_modulus_gpa": 56.264, "hse06_gap_between_levels_at_gamma_ev": 0.451, "failures": ["It gave no response to a field. Its gap in r²SCAN is under 0.25 eV, which is too narrow for a finite field."], "structure_from_the_learned_potential": {"cubic_cell_side_angstrom": 11.492, "positions_angstrom": {"C": [[7.414, 10.31, 9.88], [3.542, 10.265, 0.255], [2.087, 9.785, 9.418], [6.028, 0.643, 0.588], [7.384, 7.504, 9.898], [10.482, 7.087, 9.772], [3.914, 7.254, 0.9], [0.933, 0.124, 0.229], [5.563, 9.327, 7.474], [6.386, 9.007, 0.989], [5.261, 7.696, 3.585], [7.819, 3.246, 0.927], [11.083, 7.712, 2.939], [9.103, 11.255, 7.053], [5.185, 10.77, 3.048], [4.788, 0.062, 9.28], [9.088, 5.721, 7.447], [6.864, 2.168, 9.614], [8.681, 8.718, 7.61], [8.156, 7.571, 3.107], [9.402, 8.873, 0.62], [10.576, 10.265, 9.71], [8.126, 10.845, 2.649]], "H": [[10.217, 2.85, 2.443], [10.528, 1.689, 5.672], [6.993, 4.775, 10.477], [3.052, 3.189, 0.405], [0.757, 2.545, 10.223], [3.272, 5.991, 9.926], [1.408, 6.375, 1.496], [10.08, 1.392, 10.677], [4.023, 0.021, 6.69], [3.269, 5.907, 3.213], [0.603, 1.606, 2.525], [11.001, 3.857, 8.037], [0.066, 4.914, 11.081], [11.089, 1.431, 7.971]], "N": [[9.466, 5.917, 0.88], [2.367, 8.402, 2.893], [6.531, 0.742, 6.977], [11.099, 10.599, 2.589], [0.919, 9.609, 4.923], [8.831, 2.631, 7.514], [7.007, 9.742, 5.163], [8.265, 4.573, 3.074], [4.768, 8.696, 10.047], [0.764, 8.644, 0.332], [9.668, 9.49, 4.759], [2.308, 11.258, 3.218], [6.747, 6.13, 1.116], [3.745, 9.505, 5.174], [6.727, 7.078, 6.155], [9.288, 4.217, 9.967]], "Si": [[5.554, 2.19, 3.67], [5.592, 4.328, 5.128], [9.552, 4.076, 8.213], [1.774, 9.952, 11.315], [0.723, 10.908, 8.755], [5.856, 4.098, 7.359], [5.148, 3.205, 9.508], [1.097, 7.771, 1.85], [3.663, 7.24, 2.662], [1.406, 1.206, 10.21], [4.027, 8.435, 6.594], [10.641, 6.484, 6.531], [5.255, 6.731, 5.222], [7.637, 0.0, 5.869], [4.412, 3.789, 0.2], [2.036, 8.475, 8.068], [11.094, 9.366, 3.82], [8.746, 2.936, 2.617], [10.595, 0.068, 11.137], [0.623, 9.651, 6.642], [7.758, 1.014, 3.717], [8.033, 5.051, 1.451], [9.965, 1.394, 7.016], [10.942, 6.26, 4.256], [2.401, 9.696, 4.055], [6.543, 7.524, 2.183], [9.56, 7.463, 1.846], [4.109, 0.523, 0.571], [3.705, 1.461, 9.902], [4.142, 6.01, 11.145], [7.954, 3.319, 10.614], [6.095, 2.459, 1.308], [6.416, 0.412, 10.267], [0.341, 6.906, 8.412], [8.658, 5.904, 4.124], [8.226, 9.346, 3.866], [6.455, 10.724, 1.776], [0.922, 0.204, 2.19], [3.818, 10.13, 9.899], [4.637, 8.764, 0.322], [10.763, 8.661, 10.836], [6.213, 8.878, 9.193], [5.204, 11.235, 7.526], [8.873, 7.198, 8.698], [7.058, 8.669, 6.623], [10.225, 5.512, 10.854], [3.874, 0.488, 2.861], [7.13, 2.24, 7.752], [7.643, 5.609, 6.24], [9.658, 10.575, 1.544], [6.411, 6.221, 10.872], [8.89, 10.294, 8.709], [5.218, 9.482, 4.22], [7.755, 8.939, 11.21], [9.856, 9.635, 6.463]]}}, "structure_relaxed_by_dft": {"cubic_cell_side_angstrom": 11.492, "positions_angstrom": {"C": [[7.412, 10.298, 9.879], [3.536, 10.277, 0.246], [2.077, 9.784, 9.413], [6.03, 0.645, 0.589], [7.375, 7.5, 9.891], [10.481, 7.071, 9.758], [3.905, 7.281, 0.93], [0.919, 0.128, 0.21], [5.569, 9.332, 7.462], [6.379, 9.016, 0.983], [5.265, 7.724, 3.592], [7.817, 3.238, 0.939], [11.087, 7.715, 2.94], [9.117, 11.243, 7.051], [5.2, 10.816, 3.058], [4.8, 0.056, 9.278], [9.077, 5.695, 7.457], [6.891, 2.157, 9.631], [8.68, 8.703, 7.609], [8.148, 7.568, 3.104], [9.399, 8.861, 0.614], [10.57, 10.256, 9.696], [8.126, 10.844, 2.644]], "H": [[10.218, 2.874, 2.441], [10.551, 1.671, 5.663], [6.988, 4.809, 10.469], [3.051, 3.2, 0.409], [0.746, 2.554, 10.204], [3.239, 5.968, 10.006], [1.415, 6.366, 1.508], [10.059, 1.371, 10.639], [4.024, 0.027, 6.676], [3.271, 5.936, 3.258], [0.596, 1.623, 2.516], [11.02, 3.834, 8.038], [0.083, 4.899, 11.101], [11.11, 1.401, 7.979]], "N": [[9.461, 5.906, 0.887], [2.358, 8.423, 2.899], [6.545, 0.742, 6.984], [11.106, 10.595, 2.579], [0.923, 9.618, 4.93], [8.846, 2.609, 7.514], [7.015, 9.763, 5.164], [8.235, 4.576, 3.09], [4.757, 8.693, 10.048], [0.76, 8.642, 0.328], [9.675, 9.493, 4.758], [2.307, 11.273, 3.203], [6.75, 6.143, 1.11], [3.749, 9.526, 5.168], [6.753, 7.09, 6.119], [9.302, 4.194, 9.979]], "Si": [[5.553, 2.169, 3.64], [5.628, 4.306, 5.127], [9.566, 4.057, 8.219], [1.774, 9.954, 11.311], [0.721, 10.933, 8.76], [5.879, 4.12, 7.394], [5.143, 3.203, 9.534], [1.106, 7.774, 1.842], [3.665, 7.265, 2.685], [1.412, 1.224, 10.191], [4.032, 8.456, 6.584], [10.607, 6.478, 6.513], [5.264, 6.741, 5.218], [7.65, 11.487, 5.88], [4.414, 3.788, 0.205], [2.052, 8.469, 8.081], [11.101, 9.37, 3.817], [8.743, 2.949, 2.627], [10.585, 0.053, 11.121], [0.632, 9.67, 6.645], [7.764, 0.997, 3.723], [8.018, 5.05, 1.452], [9.987, 1.382, 7.013], [10.919, 6.246, 4.225], [2.405, 9.72, 4.051], [6.526, 7.534, 2.175], [9.553, 7.46, 1.838], [4.103, 0.527, 0.577], [3.709, 1.452, 9.904], [4.144, 6.017, 11.201], [8.0, 3.265, 10.628], [6.078, 2.457, 1.299], [6.423, 0.402, 10.268], [0.335, 6.91, 8.372], [8.626, 5.922, 4.129], [8.228, 9.338, 3.863], [6.455, 10.729, 1.768], [0.914, 0.217, 2.175], [3.817, 10.132, 9.888], [4.631, 8.778, 0.322], [10.761, 8.652, 10.82], [6.201, 8.878, 9.19], [5.203, 11.24, 7.524], [8.85, 7.176, 8.7], [7.064, 8.671, 6.611], [10.239, 5.491, 10.866], [3.87, 0.518, 2.874], [7.139, 2.247, 7.766], [7.609, 5.582, 6.278], [9.655, 10.56, 1.542], [6.406, 6.205, 10.858], [8.884, 10.28, 8.712], [5.219, 9.508, 4.205], [7.745, 8.931, 11.207], [9.858, 9.609, 6.466]]}}, "run_times": ["melt and quenches on learned NEPs in LAMMPS, and an anneal on PET-MAD-S 1.6, 6 runs (108 to 112 atoms): 2,843 to 5,708 s each on 4 vCPUs (AMD EPYC, Intel Xeon).", "r²SCAN+rVV10 relaxation in VASP, 6 runs (108 to 112 atoms): 394 to 2,591 s each on 16 vCPUs (AMD EPYC, Intel Xeon).", "r²SCAN response to a field in VASP, 3 runs (108 to 112 atoms): 1,970 to 2,398 s each on 16 vCPUs (AMD EPYC).", "r²SCAN response to a field in VASP (again, by damped steps, as the Born charges had missed their sum rule) (108 atoms): 5,261 s on 16 vCPUs (AMD EPYC).", "r²SCAN+rVV10 force constants in VASP, 2 runs (108 to 112 atoms): 778 to 1,195 s each on 16 vCPUs (AMD EPYC).", "r²SCAN+rVV10 elastic constants in VASP, 6 runs (108 to 112 atoms): 825 to 1,753 s each on 16 vCPUs (AMD EPYC).", "HSE06 levels in VASP, 4 runs (108 to 112 atoms): 98 to 268 s each on 16 vCPUs (AMD EPYC, Intel Xeon).", "r²SCAN optical spectrum in VASP, 4 runs (108 to 112 atoms): 414 to 790 s each on 16 vCPUs (AMD EPYC).", "r²SCAN response to a field in VASP (again, by damped steps, as the Born charges had missed their sum rule), with no result: 11,331 s on 16 vCPUs (AMD EPYC).", "r²SCAN response to a field in VASP, with no result: 69 s on 16 vCPUs (AMD EPYC)."]}